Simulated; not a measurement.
{"formula": "PbZrV2O8", "space_group": "P-3m1", "property": "spin–orbit splittings at the band edges", "method": {"name": "r²SCAN with spin–orbit coupling", "program": "dft", "known_error": "In our tests on 11 semiconductors with no atom heavier than tellurium, r²SCAN's split-off energies were typically 5% under the measured ones (in Carrier and Wei, arXiv:cond-mat/0403409), while its gaps are usually too narrow, and its spin splittings have had only one test against measurement (Sakano et al., arXiv:1205.3005)."}, "notes": ["The bands, and so the gap, were made self-consistent with spin–orbit coupling, with no atom moved.", "The crystal has an inversion, which with time reversal keeps every level twofold, so no band's spins are split.", "The remaining notes are on the crystal's structure and ground state.", "In our tests on thirteen oxides of pentavalent V, the gap in r²SCAN was from 13% narrower than the measured one to 30% wider, and more often wider."], "values": {"r²SCAN_gap_without_the_coupling_eV": 3.45, "r²SCAN_gap_with_the_coupling_eV": 3.41, "valence_top_at": "H", "conduction_bottom_at": "A", "valence_spin_splitting_meV": 0, "valence_spin_splitting_coefficient_α_eV_Å": 0, "conduction_spin_splitting_meV": 0, "conduction_spin_splitting_coefficient_α_eV_Å": 0}, "structure": {"cell": {"a": 5.638, "c": 6.892}, "sites": [["Pb", "1a", 0, 0, 0], ["Zr", "1b", 0, 0, 0.5], ["V", "2d", "1/3", "2/3", 0.2288], ["O", "2d", "1/3", "2/3", 0.9924], ["O", "6i", 0.1644, 0.8356, 0.3078]], "relaxed_in": "r²SCAN", "starting_structure": "a calculated one from the Alexandria database"}, "ground_state": {"method": "r²SCAN", "program": "dft", "energy_above_hull_meV_per_atom": 32, "magnetic_order": "none"}, "notes_on_the_results": {"notes": ["Without the coupling, neither edge is a threefold level that lies clear of the other bands, so no split-off energy is given."]}, "run_times": {"this_property": ["r²SCAN+SOC single point with band energies (12 atoms, 4×4×4 k-mesh, with a search for the band edges over many further k-points): 14 s on 16 vCPUs (Intel Xeon)."]}}